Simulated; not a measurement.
{"formula": "K4CdAs2", "space_group": "R-3m", "property": "effective masses", "method": {"name": "r²SCAN+rVV10 without spin–orbit coupling or phonons, as the bare bands' conductivity masses, averaged over each edge's carriers at 300 K", "program": "The DFT code and BoltzTraP2 26.3.1", "known_error": "We have no test on bands as narrow as its holes', whose masses depend strongly on the functional, and whose real carriers often hop as small polarons, while in our tests the electrons' masses of 12 semiconductors were 8% off HSE06's."}, "notes": ["A carrier's mass is the harmonic mean over directions.", "The distance to the next band is the least at one k-point, among the states within 0.1 eV of the edge.", "Coordinates of k are in the reciprocal axes of the conventional cell."], "caution": "The crystal's structure or ground state is in some doubt; see the notes after the results.", "structure": {"cell": {"a": 5.74, "c": 27.667}, "sites": [["K", "6c", 0, 0, 0.208], ["K", "6c", 0, 0, 0.391], ["Cd", "3a", 0, 0, 0], ["As", "6c", 0, 0, 0.0895]], "relaxed_in": "r²SCAN+rVV10", "starting_structure": "a measured one from the Crystallography Open Database"}, "values": {"electron_mass_mₑ": 0.27, "electron_masses_by_direction_mₑ": {"in the ab plane": 0.29, "along c": 0.22}, "electron_density_of_states_mass_mₑ": 0.26, "effective_density_of_conduction_states_at_300_K_per_cm3": 3.3e+18, "conduction_bottom_at": "Γ", "distance_to_the_next_conduction_band_eV": 2.05, "hole_mass_mₑ": 3.3, "hole_masses_by_direction_mₑ": {"in the ab plane": 2.5, "along c": 8.6}, "hole_density_of_states_mass_mₑ": 7.7, "effective_density_of_valence_states_at_300_K_per_cm3": 5.3e+20, "valence_top_at": "zone-boundary point k = (0, 0.5, 1)", "distance_to_the_next_valence_band_eV": 0.0}, "ground_state": {"method": "r²SCAN+rVV10", "program": "dft", "energy_above_hull_meV_per_atom": 0, "magnetic_order": "none"}, "notes_on_the_results": {"notes": ["The remaining notes are on the crystal's structure and ground state.", "At its size, the gap in r²SCAN+rVV10 is typically 20 to 40% too narrow, by our tests, and can be under half the real one."]}, "run_times": {"this_property": ["r²SCAN+rVV10 single point with band energies, 2 runs (7 atoms, 108 k-points): 8 s (bands at 28 k-points) and 22 s (bands at 55 k-points) on 4 vCPUs (AMD EPYC).", "r²SCAN+rVV10 single point with band energies, 4 runs (7 atoms, 108 k-points): from 8 s (bands at 179 k-points) to 11 s (bands at 320 k-points) on 16 vCPUs (AMD EPYC), summing to 36 s.", "BoltzTraP2, band interpolation and Boltzmann transport (7 atoms, 3 bands, 367 irreducible k-points): 10 s on 4 vCPUs (Intel Xeon).", "Together these used 12 vCPU-minutes."]}}